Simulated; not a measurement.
{"formula": "Ti3Ni2IrAl3", "space_group": "P-62m", "property": "electric field gradients and quadrupole couplings", "method": {"name": "r²SCAN", "program": "our DFT code", "known_error": "These runs use our DFT code's usual PAW data, as the ground state did."}, "notes": ["The gradients are for atoms at rest. Vzz is the tensor's principal value of largest size. A coupling is the size of eQVzz/h, for the isotope's tabulated quadrupole moment Q (Stone, IAEA, INDC(NDS)-0833, 2021).", "Spin–orbit coupling is left out, which can move the gradients at and beside Ir. In our tests it moved some heavy elements' by next to nothing, and Bi's in Bi₂Se₃ by over half.", "The gradients are those of the magnetic state, whose order, uneven filling of the orbitals or slight distortion can give a site a gradient or an asymmetry that the structure's symmetry forbids. Where it makes a site's atoms differ, the largest is given. An NQR line leaves out the hyperfine field of that order, which would split it."], "caution": "Some of these results are doubtful; see the notes after them.", "structure": {"cell": {"a": 7.113, "c": 2.943}, "sites": [["Ti", "3f", 0.382, 0, 0], ["Ni", "2d", "1/3", "2/3", 0.5], ["Ir", "1a", 0, 0, 0], ["Al", "3g", 0.7075, 0, 0.5]], "relaxed_in": "r²SCAN", "starting_structure": "a calculated one from the Open Quantum Materials Database"}, "values": {"sites": {"Ti": {"Vzz_1e21_V_per_m2": -1.41, "asymmetry": 0.54, "isotope": "49Ti", "quadrupole_coupling_size_MHz": 8.4, "highest_NQR_line_MHz": 1.74}, "Ni": {"Vzz_1e21_V_per_m2": 4.05, "asymmetry": 0.0, "isotope": "61Ni", "quadrupole_coupling_size_MHz": 15.9, "highest_NQR_line_MHz": 7.94}, "Ir": {"Vzz_1e21_V_per_m2": 27.5, "asymmetry": 0.0, "Vzz_axis": "along c", "isotope": "191Ir", "quadrupole_coupling_size_MHz": 543, "highest_NQR_line_MHz": 272}, "Al": {"Vzz_1e21_V_per_m2": 1.94, "asymmetry": 0.77, "isotope": "27Al", "quadrupole_coupling_size_MHz": 6.87, "highest_NQR_line_MHz": 1.89}}}, "ground_state": {"method": "r²SCAN", "program": "our DFT code", "energy_above_hull_meV_per_atom": 97, "magnetic_order": "ferromagnetic"}, "notes_on_the_results": {"notes": ["By Löwdin's projections in our DFT code, Ir's d orbitals hold 8.11 electrons, and dxy + dx²−y² − (dxz + dyz)/2 − dz² is +0.10, with z along the axis of Vzz. These counts move charge from anions to cations, so they compare only between sites with like neighbours, and to about 0.03 electron. A positive imbalance makes Vzz more positive, but uneven p orbitals, which aren't counted, often outweigh it.", "The gradient at Ir is less sure than the known error says.", "The gradient at Ni is less sure than the known error says. In our repeats of gradients over 0.3 × 10²¹ V/m² that passed our other checks, our DFT code's and VASP's sizes differed by over a quarter at 17 of 48 sites of Ni, against 4% of the sites of most other elements.", "At Ti, Ni and Al, a coarser mesh of k-points may change the gradient by up to a quarter, or by 0.04 × 10²¹ V/m² where it is small.", "The remaining notes are on the crystal's structure and ground state.", "DFT often gives a metal weak moments that the real one lacks, so this one's may not be real."]}, "run_times": {"this_property": ["Our DFT code, r²SCAN single point with electric field gradients (9 atoms, 4,032 k-points, spin-polarised): 3.6 min on 4 vCPUs (Intel Xeon).", "Our DFT code, r²SCAN single point with electric field gradients on a coarser k-mesh as a check (9 atoms, 1,782 k-points, spin-polarised): 3.7 min on 4 vCPUs (Intel Xeon).", "Our DFT code, r²SCAN single point (9 atoms, 833 k-points, spin-polarised): 72 s on 4 vCPUs (AMD EPYC).", "Together these used 34 vCPU-minutes."]}}